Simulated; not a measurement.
{"formula": "Mg(BF4)F", "space_group": "C2/c", "property": "elastic stiffness", "method": {"name": "r²SCAN, from the stresses under strains of about 1% with the atoms relaxed, at 0 K", "program": "dft", "known_error": "In our tests of r²SCAN on semiconductors and insulators without moments, the bulk modulus was typically 6% from the measured one (167 crystals), and the shear modulus 4%, mostly too high (57)."}, "notes": ["The constants are the independent ones, in Voigt's notation, with x along a and y in the plane of a and b.", "The first three moduli are a polycrystal's, as Hill's means of Reuss's and Voigt's bounds, and they give the sound speeds and the Debye temperature. The hydrostatic bulk modulus is a single crystal's, in the limit of zero pressure. The minimum conductivity is Cahill's estimate of what vibrations alone would carry in the same solid fully disordered, at high temperature, and isn't the crystal's.", "An elastically stable crystal can still have unstable vibrations.", "The remaining notes are on the crystal's structure and ground state.", "The gap of a halide in r²SCAN is typically 25 to 35% too narrow, by our tests."], "caution": "Some of these results are doubtful; see the notes after them.", "values": {"bulk_modulus_GPa": 33.5, "shear_modulus_GPa": 24.8, "young_modulus_GPa": 59.6, "poisson_ratio": 0.2, "elastically_stable": true, "elastic_constants_GPa": {"C11": 113, "C12": 12.6, "C13": 44.8, "C22": 29.2, "C23": 8.2, "C33": 107, "C44": 15.3, "C55": 50.8, "C66": 18.9, "C15": 19.6, "C25": -3.1, "C35": -19.1, "C46": -2.0}, "density_g_per_cm3": 2.66, "hydrostatic_bulk_modulus_GPa": 24.7, "bulk_modulus_bounds_GPa": [24.7, 42.3], "shear_modulus_bounds_GPa": [20.3, 29.2], "universal_anisotropy_index": 2.9, "bulk_over_shear_modulus": 1.35, "young_moduli_along_x_y_z_GPa": [74.7, 27.2, 74.0], "linear_compressibilities_along_x_y_z_per_TPa": [1.97, 31.9, 6.74], "longitudinal_sound_speed_km_per_s": 5.0, "transverse_sound_speed_km_per_s": 3.05, "mean_sound_speed_km_per_s": 3.37, "debye_temperature_K": 443, "minimum_lattice_thermal_conductivity_W_per_m_K": 1.2}, "structure": {"cell": {"a": 7.327, "b": 7.101, "c": 7.19, "beta": 119.55}, "sites": [["Mg", "4a", 0, 0, 0], ["B", "4e", 0, 0.3886, 0.25], ["F", "4e", 0, 0.9233, 0.25], ["F", "8f", -0.0049, 0.2749, 0.0875], ["F", "8f", 0.1786, 0.5019, 0.3365]], "relaxed_in": "r²SCAN", "starting_structure": "a calculated one from the Alexandria database"}, "ground_state": {"method": "r²SCAN", "program": "dft", "energy_above_hull_meV_per_atom": 16, "magnetic_order": "none"}, "notes_on_the_results": {"notes": ["The crystal is so anisotropic that its polycrystal's moduli are only a rough guide."]}, "run_times": {"this_property": ["r²SCAN relaxation in a fixed cell for the elastic constants, 9 runs (14 atoms, 128 k-points): from 6 s (3 steps) to 19 s (6 steps) on 16 vCPUs (AMD EPYC), summing to 1.9 min."]}}